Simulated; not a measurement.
{"formula": "Cs2Ac2Ti3O10", "space_group": "I4/mmm", "property": "electric field gradients and quadrupole couplings", "method": {"name": "r²SCAN", "program": "dft", "known_error": "In our tests on 74 crystals, 83 quadrupole couplings of various elements lay typically 10% from the measured ones, and within 25% four times in five, though small ones can be far off."}, "notes": ["The gradients are for atoms at rest. Vzz is the tensor's principal value of largest size. A coupling is the size of eQVzz/h, for the isotope's tabulated quadrupole moment Q (Stone, IAEA, INDC(NDS)-0833, 2021). A site's number counts its element's sites in the structure's order.", "We haven't compared a gradient at Ac with measurement, so the known error doesn't cover it.", "The values leave out spin–orbit coupling.", "The remaining notes are on the crystal's structure and ground state.", "The gap in r²SCAN is typically 20 to 30% too narrow, by our tests."], "caution": "Some of these results are doubtful; see the notes after them.", "structure": {"cell": {"a": 3.961, "c": 32.375}, "sites": [["Cs", "4e", 0, 0, 0.295], ["Ac", "4e", 0, 0, 0.4337], ["Ti", "2a", 0, 0, 0], ["Ti", "4e", 0, 0, 0.1304], ["O", "4c", 0, 0.5, 0], ["O", "4e", 0, 0, 0.0592], ["O", "4e", 0, 0, 0.184], ["O", "8g", 0, 0.5, 0.1192]], "relaxed_in": "r²SCAN", "starting_structure": "a guess, made by putting other elements into another crystal's structure, and relaxing or resizing it with learned potentials"}, "values": {"sites": {"Cs": {"Vzz_1e21_V_per_m2": 10.6, "asymmetry": 0.0, "isotope": "133Cs", "quadrupole_coupling_size_MHz": 0.876, "highest_NQR_line_MHz": 0.188}, "Ac": {"Vzz_1e21_V_per_m2": 2.15, "asymmetry": 0.0}, "Ti1": {"Vzz_1e21_V_per_m2": -5.12, "asymmetry": 0.0, "Vzz_axis": "along c (towards a neighbouring O)", "isotope": "49Ti", "quadrupole_coupling_size_MHz": 30.6, "highest_NQR_line_MHz": 6.55}, "Ti2": {"Vzz_1e21_V_per_m2": -2.57, "asymmetry": 0.0, "Vzz_axis": "along c (towards a neighbouring O)", "isotope": "49Ti", "quadrupole_coupling_size_MHz": 15.3, "highest_NQR_line_MHz": 3.29}, "O1": {"Vzz_1e21_V_per_m2": -1.47, "asymmetry": 0.95, "isotope": "17O", "quadrupole_coupling_size_MHz": 0.908, "highest_NQR_line_MHz": 0.242}, "O2": {"Vzz_1e21_V_per_m2": -0.24, "asymmetry": 0.0, "isotope": "17O", "quadrupole_coupling_size_MHz": 0.146, "highest_NQR_line_MHz": 0.044}, "O3": {"Vzz_1e21_V_per_m2": -0.81, "asymmetry": 0.0, "isotope": "17O", "quadrupole_coupling_size_MHz": 0.502, "highest_NQR_line_MHz": 0.151}, "O4": {"Vzz_1e21_V_per_m2": 2.91, "asymmetry": 0.39, "isotope": "17O", "quadrupole_coupling_size_MHz": 1.8, "highest_NQR_line_MHz": 0.526}}}, "ground_state": {"method": "r²SCAN", "program": "dft", "energy_above_hull_meV_per_atom": 0, "magnetic_order": "none"}, "notes_on_the_results": {"notes": ["Where the asymmetry is near 1, Vzz's sign and axis say little."]}, "run_times": {"this_property": ["r²SCAN single point with electric field gradients (17 atoms, 200 k-points): 30 s on 4 vCPUs (Intel Xeon)."]}}